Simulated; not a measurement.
{"formula": "La5Sc4Si4", "space_group": "I4/m", "property": "magnetic ground state among collinear orders", "method": {"name": "r²SCAN", "program": "dft", "known_error": "On metals with no moment on V to Ni or in an f shell in our tests, it told rightly whether a magnet has a net moment or is an antiferromagnet in 4 of 7, gave moments to 7 of 18 that have no magnetic order, and made weak magnets' moments several times too large. Its competing phases and elements may have used any of our builds. Put on one zero, their energies agreed within 0.13 meV per atom in nine of ten, but about one magnetic run in fifty ended in another state."}, "notes": ["The moments are spins alone, and a site's is that within a sphere whose radius is about 0.4 of its atom's shortest bond.", "A label such as La2 counts that element's sites, in the structure's order.", "r²SCAN can give a metal moments that are too large, or that the real one lacks, and can choose the wrong order."], "caution": "Some of these results are doubtful; see the notes after them.", "values": {"magnetic_order": "antiferromagnetic", "kind_of_order_is_decided_in_this_method": false, "net_moment_μB_per_formula_unit": 0.0, "site_moments_μB": {"La2": [0.1, -0.1, 0.07, -0.07], "Sc": [0.23, -0.23, 0.15, -0.15], "Si": [0.04, -0.04]}, "list_of_orders": [{"order": "parallel spins (0.2 μB on La)", "energy_meV_per_magnetic_atom": -3.1}, {"order": "the ground state's order (spins opposed in half of the Sc–Sc pairs at 3.20 Å)", "energy_meV_per_magnetic_atom": -2.7}, {"order": "parallel spins (0.2 μB on only 1/4 of the Sc)", "energy_meV_per_magnetic_atom": -1.0}, {"order": "parallel spins (0.3 μB on La)", "energy_meV_per_magnetic_atom": 0}, {"order": "spins opposed in all of the Sc–Sc pairs at 3.20 Å (0.1 μB on Sc)", "energy_meV_per_magnetic_atom": 22}]}, "structure": {"cell": {"a": 12.684, "c": 4.301}, "sites": [["La", "2a", 0, 0, 0], ["La", "8h", 0.2974, 0.3659, 0], ["Sc", "8h", 0.1014, 0.586, 0], ["Si", "8h", 0.0553, 0.2546, 0]], "relaxed_in": "r²SCAN", "starting_structure": "a calculated one from the Alexandria database"}, "ground_state": {"method": "r²SCAN", "program": "dft", "energy_above_hull_meV_per_atom": 60}, "notes_on_the_results": {"notes": ["By their coarse meshes of k-points, the list's energies can be several meV off.", "The magnetic order is undecided, since the lowest states are too close to rank with confidence. One of them has a net moment of 1.8 μB per formula unit, and the values are for another. Spins are opposed in half of the Sc–Sc pairs at 3.21 Å and in all at 3.37 Å. The spins form alternating (100) layers, 2.4 to 4.0 Å apart.", "This is the lowest state found from 73 collinear starts. The list's distances and energies, per Sc, are from rougher runs with fewer k-points, on the structure relaxed from parallel spins. With the two compared states relaxed and with the full k-points, this state lies 3.8 meV per Sc below parallel spins. The list leaves out further states, from −1.0 up.", "In its magnetic order, a distortion strains the crystal by up to 0.8% and shifts atoms by up to 0.02 Å, which is averaged out in the structure that is given."]}}